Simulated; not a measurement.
{"formula": "NbVCoPt", "space_group": "Pmmm", "property": "relaxed structure and formation energy", "method": {"name": "r²SCAN", "program": "dft", "known_error": "On magnetic metals in our tests, it missed measured formation enthalpies by 0.08 eV per atom and volumes by 2% on average. Its competing phases and elements may have used any of our builds. Put on one zero, their energies agreed within 0.13 meV per atom in nine of ten, but about one magnetic run in fifty ended in another state."}, "notes": ["A learned potential took the relaxation's first steps, and DFT finished it. No distortion of lower symmetry was looked for, except any that an order of spins or orbitals brings, so the crystal may be unstable against one.", "The values with spin–orbit coupling rest on a further run, with no atom moved and the spins started along c. All the others leave it out.", "The hull is built from a list of measured and predicted phases of these elements, in the same method. Most of those were relaxed by a learned potential and then loosely by DFT, which in a few left the potential's cell as it was.", "In our tests the cohesive energies of 22 transition metals missed by 0.4 eV per atom on average, and a compound carries its elements' errors in proportion.", "The states at the Fermi level are averaged over about 0.1 eV.", "Our list of phases has no other structure of this formula, so none was compared.", "r²SCAN puts the magnetic metals Cr, Fe and Co too low in energy beside many of their compounds, so one that has been made can seem unstable, most of all where that element is among its competing phases. In our tests, the formation energies of CoSb, Co₂P, Zr₂Co, HfCo₂, FeGe, FeSi and Cr₃Si lay about 0.1 to 0.2 eV per atom above measured ones, but those of Pt's alloys with Cr or Fe (CrPt₃, FePt, FePt₃ and Fe₃Pt) lay about as far below.", "r²SCAN can give a metal moments that are too large, or that the real one lacks, and can choose the wrong order."], "caution": "Some of these results are doubtful; see the notes after them.", "structure": {"cell": {"a": 3.798, "b": 3.835, "c": 3.911}, "sites": [["Nb", "1a", 0, 0, 0], ["V", "1d", 0.5, 0, 0.5], ["Co", "1f", 0.5, 0.5, 0], ["Pt", "1g", 0, 0.5, 0.5]], "relaxed_in": "r²SCAN", "before_relaxation": {"source": "a calculated one from the Alexandria database", "space_group": "Pmmm", "cell": {"a": 3.727, "b": 3.892, "c": 3.929}, "sites": [["Nb", "1a", 0, 0, 0], ["V", "1d", 0.5, 0, 0.5], ["Co", "1f", 0.5, 0.5, 0], ["Pt", "1g", 0, 0.5, 0.5]]}}, "values": {"formation_energy_eV_per_atom": -0.347, "energy_above_hull_meV_per_atom": 86, "cohesive_energy_eV_per_atom": 5.72, "band_gap_eV": 0.0, "states_at_fermi_level_per_eV_per_atom": 0.63, "unenhanced_sommerfeld_coefficient_mJ_per_K2_per_mol_of_atoms": 1.47, "density_g_per_cm3": 11.6, "volume_Å3_per_atom": 14.24, "magnetic_order": "antiferromagnetic", "kind_of_order_is_decided_in_this_method": true, "net_moment_μB_per_formula_unit": 0.0, "formation_energy_with_spin_orbit_eV_per_atom": -0.35, "band_gap_with_spin_orbit_eV": 0.0, "states_at_fermi_level_with_spin_orbit_per_eV_per_atom": 0.63, "dimensions_of_bonding": 3, "is_polar": false, "nearest_neighbours_Å": {"Nb–Co": 2.7, "V–Pt": 2.7}, "neighbours": {"Nb": "4 Co at 2.70 Å, 4 V at 2.73 Å and 4 Pt at 2.74 Å [cuboctahedron]", "V": "4 Pt at 2.70 Å, 4 Nb at 2.73 Å and 4 Co at 2.74 Å [cuboctahedron]", "Co": "4 Nb at 2.70 Å, 4 Pt at 2.73 Å and 4 V at 2.74 Å [cuboctahedron]", "Pt": "4 V at 2.70 Å, 4 Co at 2.73 Å and 4 Nb at 2.74 Å [cuboctahedron]"}, "shortest_distances_of_other_pairs_Å": {"Nb–Nb": 3.8, "V–V": 3.8, "Co–Co": 3.8, "Pt–Pt": 3.8}, "lowest_mixture_of_other_formulas": [{"formula": "VCo", "space_group": "Pm-3m", "share_of_atoms": 0.5, "formation_energy_eV_per_atom": -0.155, "structure_is_from": "the Materials Project"}, {"formula": "NbPt", "space_group": "P4/mmm", "share_of_atoms": 0.5, "formation_energy_eV_per_atom": -0.71, "structure_is_by_analogy": true}], "energy_above_that_mixture_meV_per_atom": 86}, "notes_on_the_results": {"notes": ["The formation energy is relative to bcc Nb, bcc V, ferromagnetic fcc Co (lower in r²SCAN than its usual form) and fcc Pt.", "In its magnetic order, a distortion strains the crystal by up to 0.2%, which is averaged out in the structure that is given."]}, "run_times": {"relaxation_and_ground_state": ["The learned potential PET-OMat, first guess at the structure, which DFT may not use (4 atoms): 10 s on 4 vCPUs (AMD EPYC).", "r²SCAN single point, 12 runs: from 7 s (4 atoms, 700 k-points, light settings) to 53 s (8 atoms, 384 k-points, spin-polarised, light settings) on 4 vCPUs (Intel Xeon), summing to 5.1 min.", "r²SCAN single point, 3 runs (8 atoms, spin-polarised): from 12 s (350 k-points, light settings) to 20 s (784 k-points) on 16 vCPUs, summing to 52 s.", "r²SCAN relaxation, 6 runs (spin-polarised): from 13 s (4 atoms, 640 k-points, 6 steps) to 94 s (8 atoms, 784 k-points, 5 steps) on 16 vCPUs (Intel Xeon), summing to 4.2 min.", "r²SCAN single point (8 atoms, 384 k-points, spin-polarised, light settings): 3.4 min on 4 vCPUs (Intel Xeon).", "r²SCAN single point with band energies (8 atoms, 784 k-points, bands at 482 k-points, spin-polarised): 30 s on 16 vCPUs (AMD EPYC).", "r²SCAN single point with density of states (8 atoms, 180 k-points, 1,440-point k-mesh for the density of states, spin-polarised): 15 s on 16 vCPUs (AMD EPYC).", "r²SCAN+SOC single point with density of states (8 atoms, 180 k-points, 1,440-point k-mesh for the density of states): 2.0 min on 16 vCPUs (Intel Xeon).", "Together these used 2.7 vCPU-hours."]}}